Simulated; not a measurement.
{"formula": "Al2SnO(BO3)2", "space_group": "R32", "property": "phonon spectrum", "method": {"name": "harmonic phonons by finite displacements in r²SCAN", "program": "Our DFT code for the forces and phonopy 4.13 for the interpolation, with our own scripts for the force constants and sums", "known_error": "In our tests of r²SCAN, 11 of 136 crystals with a measured structure had an imaginary mode, and in 7 crystals whose lowest mode was at 20i to 73i cm⁻¹, VASP's lay within 9 cm⁻¹ of it."}, "notes": ["The force constants are from frozen waves at 4 distinct wavevectors, on a superlattice that is at least 9 Å across.", "The LO–TO splitting is from Born charges and ε∞ found by perturbation theory in our DFT code with r²SCAN.", "The optical frequencies at Γ are without the shift of the longitudinal modes.", "The zone's boundary is listed only where a wave doubles the cell.", "A negative frequency is an imaginary one.", "Wavevectors q are in the reciprocal axes of the conventional cell.", "The values leave out spin–orbit coupling.", "The remaining notes are on the crystal's structure and ground state.", "The gap in r²SCAN is typically 20 to 30% too narrow, by our tests."], "caution": "Some of these results are doubtful; see the notes after them.", "structure": {"cell": {"a": 4.888, "c": 24.153}, "sites": [["Al", "6c", 0, 0, 0.4305], ["Sn", "3a", 0, 0, 0], ["B", "6c", 0, 0, 0.2648], ["O", "3b", 0, 0, 0.5], ["O", "18f", 0.0306, 0.6147, 0.9335]], "relaxed_in": "r²SCAN", "starting_structure": "a calculated one from the Open Quantum Materials Database"}, "values": {"has_imaginary_modes": true, "most_imaginary_frequency_cm-1": -32, "most_imaginary_at": "q = (0, 1/2, 1)", "highest_frequency_cm-1": 1385, "optical_frequencies_at_gamma_cm-1": [34, 34, 103, 103, 115, 115, 161, 214, 229, 229, 242, 288, 288, 374, 420, 482, 482, 494, 494, 648, 714, 714, 720, 726, 726, 767, 1031, 1040, 1099, 1272, 1272, 1277, 1277], "highest_longitudinal_frequency_at_gamma_cm-1": 1385, "frequencies_at_zone_boundary_cm-1": {"q = (0, 1/2, 1)": [-32, 57, 73, 76, 103, 105, 106, 129, 196, 217, 227, 258, 282, 284, 317, 339, 372, 416, 442, 445, 486, 493, 617, 699, 722, 725, 729, 730, 765, 1036, 1039, 1082, 1276, 1293, 1333, 1377], "q = (1/2, 0, 1/2)": [-21, 70, 72, 80, 90, 115, 127, 134, 180, 216, 218, 241, 278, 304, 323, 347, 359, 426, 436, 443, 478, 508, 606, 713, 715, 726, 727, 735, 759, 1037, 1038, 1082, 1276, 1293, 1346, 1364], "q = (0, 0, 3/2)": [18, 18, 63, 63, 88, 88, 107, 107, 121, 142, 210, 229, 229, 271, 290, 290, 344, 478, 481, 481, 495, 495, 654, 714, 714, 725, 725, 743, 768, 1030, 1041, 1163, 1272, 1272, 1277, 1277]}, "dispersion_cm-1": {"(ζ, 0, 0)": {"ζ = 0": [0, 0, 0, 34, 38, 103, 115, 115, 143, 161, 214, 229, 235, 242, 288, 295, 374, 420, 482, 494, 494, 553, 648, 714, 714, 720, 726, 745, 767, 1031, 1040, 1099, 1272, 1276, 1277, 1385], "ζ = 3/4*": [33, 55, 80, 86, 102, 108, 115, 128, 157, 173, 209, 230, 247, 290, 293, 309, 364, 430, 463, 473, 497, 517, 628, 710, 716, 724, 728, 739, 762, 1027, 1035, 1100, 1275, 1285, 1323, 1354], "ζ = 3/2": [-32, 57, 73, 76, 103, 105, 106, 129, 196, 217, 227, 258, 282, 284, 317, 339, 372, 416, 442, 445, 486, 493, 617, 699, 722, 725, 729, 730, 765, 1036, 1039, 1082, 1276, 1293, 1333, 1377]}, "(ζ, ζ, 0)": {"ζ = 0": [0, 0, 0, 34, 38, 103, 115, 115, 143, 161, 214, 229, 235, 242, 288, 295, 374, 420, 482, 494, 494, 553, 648, 714, 714, 720, 726, 745, 767, 1031, 1040, 1099, 1272, 1276, 1277, 1385], "ζ = 1/3*": [-49, 72, 84, 85, 97, 105, 169, 175, 205, 223, 236, 259, 271, 280, 319, 322, 332, 413, 426, 455, 504, 504, 591, 696, 721, 724, 724, 753, 756, 1039, 1039, 1080, 1282, 1323, 1335, 1347], "ζ = 1/2": [-32, 57, 73, 76, 103, 105, 106, 129, 196, 217, 227, 258, 282, 284, 317, 339, 372, 416, 442, 445, 486, 493, 617, 699, 722, 725, 729, 730, 765, 1036, 1039, 1082, 1276, 1293, 1333, 1377]}, "(0, 0, ζ)": {"ζ = 0": [0, 0, 0, 34, 34, 103, 103, 115, 115, 192, 214, 229, 229, 242, 288, 288, 374, 471, 482, 482, 494, 494, 648, 714, 714, 726, 726, 748, 767, 1031, 1040, 1163, 1272, 1272, 1277, 1277], "ζ = 3/4*": [15, 16, 41, 52, 71, 96, 100, 105, 116, 175, 211, 227, 230, 257, 289, 289, 360, 475, 481, 481, 494, 496, 651, 714, 714, 725, 726, 745, 767, 1031, 1040, 1163, 1272, 1272, 1277, 1277], "ζ = 3/2": [18, 18, 63, 63, 88, 88, 107, 107, 121, 142, 210, 229, 229, 271, 290, 290, 344, 478, 481, 481, 495, 495, 654, 714, 714, 725, 725, 743, 768, 1030, 1041, 1163, 1272, 1272, 1277, 1277]}}, "density_of_states": {"bin_width_cm-1": 100, "percent_of_modes": [12, 14, 13, 7, 11, 3, 3, 16, 0, 0, 8, 0, 5, 6], "percent_imaginary": 1.4}, "mean_frequency_cm-1": null, "zero_point_energy_meV_per_atom": null, "vibrational_entropy_J_per_K_mol_atoms": null, "isochoric_heat_capacity_J_per_K_mol_atoms": null}, "ground_state": {"method": "r²SCAN", "program": "our DFT code", "energy_above_hull_meV_per_atom": 118, "magnetic_order": "none"}, "notes_on_the_results": {"notes": ["There are imaginary modes at 2 of the 4 wavevectors that were calculated. The lowest calculated mode is 32i cm⁻¹ at q = (0, 1/2, 1). It has 82% of its kinetic energy on Sn and 14% on O, and moves the atoms mostly along c. Sn moves furthest. So the crystal would distort at 0 K, unless zero-point motion prevents it. Heat can make such a structure stable, which harmonic phonons can't show. The interpolation between the waves goes down to 49i cm⁻¹, which may be its own error.", "The sums over the modes don't count as values, since they need every mode to be real. With every imaginary mode, which is 1.4% of all, taken as a real one of the same size, the sums over the zone give a mean frequency of 523 cm⁻¹, a zero-point energy of 97.3 meV per atom, and at 298 K an entropy of 18.4 and a heat capacity of 15.7 J/(K·mol of atoms). The lowest gap in the spectrum runs from 379 to 412 cm⁻¹.", "The dispersion's lines are in the reciprocal axes of the conventional cell, and run from Γ up to the wave that doubles the primitive cell. A point with * is interpolated, which is least sure for the lowest branches, and can make a real mode imaginary. At ζ = 0 the longitudinal modes have their shift for that direction. On a superlattice under 10 Å across, a low mode with * can be off by half or more, as one was in our test of HfVGe. A mode with * that lies below the lowest calculated one may be the interpolation's own error. Here the interpolation may well make the lowest modes too soft."]}, "run_times": {"this_property": ["Our DFT code, r²SCAN single point, 15 runs (12 atoms, 128 k-points): 17 to 41 s each on 4 vCPUs (Intel Xeon), summing to 8.8 min.", "Our DFT code, r²SCAN single point, 43 runs (24 atoms, 64 k-points): 8 to 31 s each on 16 vCPUs, summing to 12 min.", "Our DFT code, r²SCAN DFPT permittivity and Born charges with their ground state (12 atoms, 64 k-points, further k-points of its own for the field's response): 12 s on 16 vCPUs (Intel Xeon).", "phonopy, phonon spectrum and thermal properties from given force constants (12 atoms): 4 s on 4 vCPUs (AMD EPYC).", "phonopy, phonon density of states from given force constants (12 atoms): 2 s on 4 vCPUs (AMD EPYC).", "phonopy, phonon dispersion from given force constants (12 atoms): 2 s on 4 vCPUs (AMD EPYC).", "Together these used 4.0 vCPU-hours."]}}